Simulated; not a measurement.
{"formula": "Y2MgGeO6", "space_group": "R-3", "property": "relaxed structure and formation energy", "method": {"name": "r²SCAN", "program": "dft", "known_error": "On oxides and halides in our tests, it missed measured formation enthalpies by 0.07 eV per atom and volumes by 1% on average. Its competing phases and elements may have used any of our builds. Put on one zero, their energies agreed within 0.13 meV per atom in nine of ten, but about one magnetic run in fifty ended in another state."}, "notes": ["A learned potential took the relaxation's first steps, and DFT finished it. No distortion of lower symmetry was looked for, except any that an order of spins or orbitals brings, so the crystal may be unstable against one.", "The hull is built from a list of measured and predicted phases of these elements, in the same method. Most of those were relaxed by a learned potential and then loosely by DFT, which in a few left the potential's cell as it was.", "In our tests the cohesive energies of 22 transition metals missed by 0.4 eV per atom on average, and a compound carries its elements' errors in proportion.", "Through its 9 O, Y shares faces with 1 Mg and 1 Ge, edges with 6 Y, 3 Mg and 3 Ge, and corners with 6 Y. Through its 6 O, Mg shares faces with 2 Y, edges with 6 Y, and corners with 6 Ge. Through its 6 O, Ge shares faces with 2 Y, edges with 6 Y, and corners with 6 Mg.", "The gap in r²SCAN is typically 20 to 30% too narrow, by our tests."], "values": {"formation_energy_eV_per_atom": -3.092, "energy_above_hull_meV_per_atom": 52, "cohesive_energy_eV_per_atom": 6.18, "band_gap_eV": 5.78, "gap_is_direct": true, "least_direct_gap_eV": 5.78, "density_g_per_cm3": 5.63, "volume_Å3_per_atom": 10.93, "magnetic_order": "none", "dimensions_of_bonding": 3, "is_polar": false, "nearest_neighbours_Å": {"Ge–O": 1.88, "Mg–O": 2.04, "Y–O": 2.23}, "neighbours": {"Y": "9 O (3 at 2.23, 3 at 2.56 and 3 at 2.84 Å) [3 more O at 3.20 Å]", "Mg": "6 O at 2.04 Å [MgO₆ octahedron, angles 85 to 95°]", "Ge": "6 O at 1.88 Å [GeO₆ octahedron]", "O": "1 Ge at 1.88 Å, 1 Mg at 2.04 Å and 3 Y (1 at 2.23, 1 at 2.56 and 1 at 2.84 Å)"}, "shortest_distances_of_other_pairs_Å": {"Y–Ge": 3.12, "Y–Mg": 3.28, "Y–Y": 3.68, "Mg–Ge": 3.8}, "lowest_mixture_of_other_formulas": [{"formula": "Y4GeO8", "space_group": "Pnma", "share_of_atoms": 0.65, "formation_energy_eV_per_atom": -3.446, "structure_is_by_analogy": true}, {"formula": "Mg2GeO4", "space_group": "Fd-3m", "share_of_atoms": 0.35, "formation_energy_eV_per_atom": -2.568, "structure_is_from": "the Materials Project"}], "energy_above_that_mixture_meV_per_atom": 46}, "structure": {"cell": {"a": 5.422, "c": 12.884}, "sites": [["Y", "6c", 0, 0, 0.2582], ["Mg", "3a", 0, 0, 0], ["Ge", "3b", 0, 0, 0.5], ["O", "18f", 0.0208, 0.4204, 0.2502]], "relaxed_in": "r²SCAN", "before_relaxation": {"source": "a calculated one from the Alexandria database", "space_group": "R-3", "cell": {"a": 5.493, "c": 13.072}, "sites": [["Y", "6c", 0, 0, 0.2613], ["Mg", "3a", 0, 0, 0], ["Ge", "3b", 0, 0, 0.5], ["O", "18f", 0.0224, 0.4187, 0.251]]}}, "notes_on_the_results": {"notes": ["The formation energy is relative to hcp Y (ferromagnetic in r²SCAN, unlike the real metal; the moments lower that metal by about 40 meV per Y atom), hcp Mg, diamond Ge and O₂ molecules.", "The crystal lies 52 meV per atom above another structure of this formula, one from our own calculations in space group P2_1/c. That structure has a formation energy of −3.144 eV per atom and 10.9 Å³ per atom, and is listed with 20 atoms in its primitive cell. On its own mesh of k-points, that structure's gap is 5.7 eV in r²SCAN.", "No moments survive from a start with parallel spins.", "The band gap is direct, at Γ."]}, "run_times": {"relaxation_and_ground_state": ["The learned potential PET-MAD, first guess at the structure, which DFT may not use (10 atoms): 14 s on 4 vCPUs (AMD EPYC).", "r²SCAN single point, 2 runs (10 atoms): 8 s (98 k-points, spin-polarised) and 10 s (7×7×7 k-mesh) on 4 vCPUs (AMD EPYC).", "r²SCAN relaxation (10 atoms, 98 k-points, 5 steps): 10 s on 4 vCPUs (AMD EPYC).", "r²SCAN single point with band energies, 2 runs (10 atoms, 98 k-points): 6 s (bands at 3 k-points) and 11 s (bands at 90 k-points) on 4 vCPUs (AMD EPYC).", "Together these used 3.9 vCPU-minutes."]}}